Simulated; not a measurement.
{"formula": "Na6MnCl8", "space_group": "Fm-3m", "property": "orbital make-up of the electronic states", "method": {"name": "r²SCAN+U (U = 1.7 eV on Mn), with Löwdin's projections of the states", "program": "our DFT code", "known_error": "In our tests on eleven compounds of Cr to Ni, VASP's U, which acts on other orbitals than our DFT code's, gave the d states 1 to 9 points more of the valence edge, in one made the lowest empty state another band's, and moved the d states' centre up by up to 0.4 eV and the anion's p down by up to 0.6 in the five where those were compared, while another choice of orbitals often changes a share by 10 to 60% of itself."}, "notes": ["Our DFT code projects the states on free atoms' orbitals, made orthogonal by Löwdin's method, and our own script averages over energy, so counts and shares are approximate.", "A shell's centre is the mean energy of the middle 80% of its filled states, over all its element's atoms, and its marks are the means around their 10% and 90% points. Its count includes its share of the bonds, so a formally empty shell has one too.", "Energies are from the valence-band top, and states are counted down to −12 eV, or −17 for Cl 3p. A shell may have gaps between its marks, so its centre is a mean and needn't be a level. Weight in a distant band can pull a mark far out, and the centre too.", "The U lowers the filled states of the shell that it acts on and raises the empty ones, so these figures depend on its size.", "The shares of the highest filled and the lowest empty state are means over any states that are degenerate with them. Those within 0.3 eV can differ, since a flatter band nearby can outweigh that state.", "The rest of the states lies in shells that aren't named, such as most elements' outer s, or in no orbital, as between the atoms. At the lowest empty state it is so large that the named shells are a poor description. Most metals' empty p shells aren't projected on, so their neighbours' counts and shares take in part of that weight.", "The remaining notes are on the crystal's structure and ground state.", "In our tests on five chlorides and bromides, the gap in r²SCAN with a U was up to 1.5 eV too narrow.", "r²SCAN+U can choose the wrong magnetic order, or give one to a crystal that really has none."], "caution": "The crystal's structure or ground state is in some doubt; see the notes after the results.", "structure": {"cell": {"a": 11.17}, "sites": [["Na", "24d", 0, 0.25, 0.25], ["Mn", "4a", 0, 0, 0], ["Cl", "8c", 0.25, 0.25, 0.25], ["Cl", "24e", 0.2299, 0, 0]], "relaxed_in": "r²SCAN+U (U = 1.7 eV on Mn)", "starting_structure": "a measured one from the Crystallography Open Database"}, "values": {"filled_shells": {"Mn 3d": {"electrons_per_atom": 5.2, "centre_eV": -2.62, "lower_mark_eV": -3.6, "upper_mark_eV": -0.5}, "Cl 3p": {"electrons_per_atom": 5.7, "centre_eV": -1.99, "lower_mark_eV": -3.1, "upper_mark_eV": -1.3}}, "shares_within_0.3_eV_of_the_valence_band_top_percent": {"Cl 3p": 64, "Mn 3d": 35, "the rest": 1}, "shares_within_0.3_eV_of_the_conduction_band_bottom_percent": {"Mn 3d": 90, "Cl 3p": 2, "the rest": 8}, "shares_of_the_highest_filled_state_percent": {"Cl 3p": 66, "Mn 3d": 33, "the rest": 1}, "shares_of_the_lowest_empty_state_percent": {"Mn 3d": 45, "Cl 3p": 2, "the rest": 53}}, "ground_state": {"method": "r²SCAN+U", "program": "our DFT code", "energy_above_hull_meV_per_atom": 0, "magnetic_order": "antiferromagnetic", "kind_of_order_is_decided_in_this_method": false}, "notes_on_the_results": {"notes": ["The remaining notes are on the crystal's structure and ground state.", "The magnetic order is undecided, since the lowest states are too close to rank with confidence. The spins lie 7.9 Å or more apart and hardly couple, so they would be paramagnetic at all but the lowest temperatures.", "The gap depends on the order: in r²SCAN+U and on the same k-points, another state, with a net moment of 5.0 μB per formula unit, has a gap that is 0.13 eV narrower."]}, "run_times": {"this_property": ["Our DFT code, r²SCAN+U single point with density of states (30 atoms, 48 k-points, 245-point k-mesh for the density of states, spin-polarised): 49 s on 16 vCPUs (AMD EPYC)."]}}